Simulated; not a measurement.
{"formula": "MgZnSe2", "space_group": "Pna2_1", "property": "point defect", "of": {"defect": "interstitial H"}, "method": {"name": "HSE06 supercell at one k-point, with the atoms held where r²SCAN+rVV10 left them after a search in PBEsol, and corrected for its size", "program": "VASP 6.6.1, with our DFT code for the band gap and the permittivities, and pydefect 0.10.1 for the correction", "known_error": "Hydrogen's levels were 0.09 eV from measured ones on average in eight semiconductors, though in wide gaps it came out deep where a shallow state is also seen."}, "notes": ["Charges from +1 to −1 were calculated, in a supercell of 48 atoms whose images lie 9.7 Å apart. There, at one mean-value k-point, away from Γ, VASP relaxed twelve defect structures with PBEsol, and then, with r²SCAN+rVV10, the best at each charge that the defect held. A relaxation stops, often at its first step in the second functional, once it is predicted to gain under 4 meV more in the first or 8 meV in the second, and that gain is counted. One that runs out of steps may have up to 50 meV left. The size correction (after Kumagai and Oba) uses a static permittivity of 7.7 to 8.1 by axis.", "Only its likeliest places were calculated, so a lower one may have been missed. Only the nearest neighbours are listed, so longer bonds may be left out.", "The remaining notes are on the crystal's structure and ground state.", "The gap in r²SCAN+rVV10 is typically 20 to 30% too narrow, by our tests."], "caution": "Some of these results are doubtful; see the notes after them.", "values": {"host_band_gap_eV": 3.12, "stable_charges": [1, -1], "transition_levels": [{"charges": "+1/-1", "above_valence_band_eV": 1.81, "below_conduction_band_eV": 1.31}]}, "structure": {"cell": {"a": 7.081, "b": 8.201, "c": 6.677}, "sites": [["Mg", "4a", 0.0867, 0.1235, 0], ["Zn", "4a", 0.0802, 0.6258, 0.0021], ["Se", "4a", 0.0743, 0.6182, 0.3691], ["Se", "4a", 0.0912, 0.1324, 0.3847]], "relaxed_in": "r²SCAN+rVV10", "starting_structure": "a calculated one from the Alexandria database"}, "ground_state": {"method": "r²SCAN+rVV10", "program": "our DFT code", "energy_above_hull_meV_per_atom": 24, "magnetic_order": "none"}, "notes_on_the_results": {"notes": ["VASP then ran HSE06 on three of the defect's structures and on the perfect cell, with the atoms held. Those are the states that were stable in r²SCAN or might become so, and the hybrid hasn't tested any other charge. The valence-band top is the perfect cell's highest level, moved by r²SCAN's step from its k-point to the true top, and the gap of 3.1 eV is HSE06's by our DFT code.", "As the Fermi level rises through the gap, the defect's charge goes from +1 to −1. (+1/−1) lies 1.81 eV above the valence-band top and 1.31 eV below the conduction-band bottom. It takes more than one electron at once (negative U), and there the charge 0 lies 0.68 eV higher.", "Counting from the valence-band top, the study from r²SCAN+rVV10's energies, in the same gap, has (+1/−1) at 1.70 eV.", "At a charge of +1, it has 1 Se at 1.47 Å, and one Zn atom has moved 0.7 Å away from it. At a charge of −1, it has 1 Zn at 1.67 Å and 2 Mg at 2.10 Å, and one Zn atom has moved 1.0 Å towards it.", "HSE06 often makes so wide a gap too narrow, by a few tenths of an eV or, in the widest, by over 2 eV, so levels may lie further from one edge or both than is given, and one just inside the true gap may be missed."]}, "run_times": {"this_property": ["Our DFT code, r²SCAN single point, 2 runs (16 atoms): 19 s (36 k-points) and 34 s (96 k-points) on 4 vCPUs (AMD EPYC).", "Our DFT code, r²SCAN single point with band energies (16 atoms, 36 k-points, bands at 72 k-points): 19 s on 16 vCPUs (AMD EPYC).", "Our DFT code, r²SCAN single point with band energies (16 atoms, 36 k-points, bands at 5 k-points): 22 s on 4 vCPUs (AMD EPYC).", "Our DFT code, HSE06 single point (16 atoms, 36 k-points): 2.2 min on 16 vCPUs (AMD EPYC).", "Our DFT code, r²SCAN single point with band energies (16 atoms, 54 k-points, bands at 4 k-points): 27 s on 4 vCPUs (AMD EPYC).", "Our DFT code, r²SCAN DFPT Γ-point phonons, permittivity and Born charges with their ground state (16 atoms, 48 k-points, further k-points of its own for the field's response): 2.1 min on 16 vCPUs (AMD EPYC).", "pydefect, finite-size charge corrections, 14 runs: 2 to 4 s each on 4 vCPUs, summing to 41 s.", "Its runs, timed or not, include those on the perfect crystal, and the semilocal search for the defect's structures."]}}